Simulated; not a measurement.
{"material": "amorphous SiO₂/largely crystalline HfO₂ with an oxide layer of 50% Sm and 50% Sr", "family": "dipole layers between amorphous silica and largely crystalline hafnia", "design": {"dopant": "Sm", "codopant": "Sr", "share": 50}, "added_cations_1e14_per_cm2": {"Sm": 3.63, "Sr": 3.63}, "method": "Learned potentials made this structure. NEP89 quenched the two films, and PET-MAD relaxed them, and then, with every mass set to 25 u, melted the middle of the stack at 5000 K, held it at 3200 K for 4.5 ps, cooled it to 1400 K in 9 ps and then to 100 K, and relaxed it. r²SCAN in our DFT code at 500 eV (PAW, Γ point, dipole correction) then relaxed it for up to 12 steps, towards 0.12 eV/Å. Atoms tagged 0 stayed where the potentials put them, and those tagged 2 moved as one body. The undoped stacks' and crystalline oxides' values were calculated beforehand in our DFT code, with the same PAW files. A threshold shift is the vacuum step of a blank, which is the same stack with a layer of HfO₂, less this stack's. The learned potential is poor for open 4f shells, so it melted Y in place of Sm, and only the DFT relaxation tells the two apart. There Sm is trivalent, with its 4f electrons held in the core, so their levels are left out of the gap.", "check_against_measurements": "This method missed its check: for six elements, differences between mean shifts were 0.32 V off, where 0.25 was allowed and predicting no change gives 0.44. That supports a large change's direction, and not its size. The other quantities are unchecked. No measured shift was compared for Sm. Measured with Sr alone, in other stacks: the most negative of five caps of unknown dose (Kirsch et al., Applied Physics Letters, 2008), whose shifts were 0.25 to 0.6 V in size (Sivasubramani et al., VLSI Symposium 2007).", "limits": "There is no silicon channel, gate metal or fixed charge, and the layer was put at the interface by hand. The potentials have no explicit long-range electrostatics. PET-MAD's energies favour large dipoles more than r²SCAN's do, so it probably exaggerates differences between layers. The slab's free faces can set its gap. The melt's height is fixed by an assumed volume for each oxide, which the added thickness mostly repeats.", "note": "This is one small glass. Its step scatters from glass to glass by 0.6 to 1.2 V, depending on the layer, so only the mean of many is a prediction. A state's shares are as our DFT code divides it among the atoms, and another division would give other shares.", "caution": "Some of these results are doubtful; see the notes after them.", "zero_of_the_shifts": "The blank only adds HfO₂ to HfO₂, which should shift nothing, yet its vacuum step lies 0.26 ± 0.05 V from that of the stack with no layer, for an unknown cause. So the zero of these shifts is unsure by about that much, and those from the blank were mostly more negative than the measured ones.", "threshold_shift_of_all_cells_V": {"mean": -0.923, "standard_error": 0.067, "cells": 128, "mean_from_the_stack_with_no_layer": -0.659}, "r2SCAN": {"vacuum_step_hafnia_less_silica_eV": -1.138, "slab_gap_eV": 3.503, "highest_filled_state_shares": {"O": 0.93, "Si": 0.04, "Hf": 0.0, "Sr": 0.02, "Sm": 0.01}, "lowest_empty_state_shares": {"O": 0.57, "Si": 0.01, "Hf": 0.19, "Sr": 0.01, "Sm": 0.21}, "threshold_shift_V": -0.79, "largest_force_left_eV_per_angstrom": 0.238, "dopants": {"Sm": {"effective_coordination_number": 5.41, "oxygen_bond_angstrom": 2.326, "share_of_its_oxygens_on_Si": 0.42, "share_of_its_oxygens_on_Hf": 0.58}, "Sr": {"effective_coordination_number": 5.98, "oxygen_bond_angstrom": 2.534, "share_of_its_oxygens_on_Si": 0.43, "share_of_its_oxygens_on_Hf": 0.61}}, "Si_O_Si_bridges": 42, "oxygens_on_one_Si": 12, "O_O_bonds": 0}, "structure_from_the_learned_potentials": {"cell_angstrom": [10.5, 10.5, 29.0], "elements": "O O O O Si O O Si Si Si O O Si O O O O Si Si O O O O O Si Si O Si O O O O O Si Si Si O Si Si Si Si O O O O O O Si O O O O O O O O O O Si Si Si O O Si O O Si O O O Si O O O O O Hf O O Hf O O O O Hf O O O O O O O Hf O Hf O Hf O O Hf O O Hf Hf Hf Hf O Hf Hf O O Hf O O Hf O O O O O O Hf Hf O Hf O O O O O Hf Hf Hf O O Hf O Hf O O Hf O O O Sr Sm O O O O O Sm O Sm O O O Sm Sr O Sr Sr", "tags": "101101000001100010010001011001010111111110001101100101011110111010010001211112222122122111112211122211121112211212122121211121121212222212211222111111111111111111", "positions_angstrom": [[3.251, 5.933, 12.48], [8.428, 9.501, 7.511], [1.311, 2.495, 9.658], [9.749, 5.426, 10.256], [6.46, 1.243, 6.035], [9.12, 8.989, 12.089], [7.334, 5.438, 5.752], [0.918, 10.482, 6.549], [5.293, 10.36, 8.28], [8.407, 6.592, 6.21], [3.147, 2.494, 6.118], [1.301, 4.1, 11.776], [7.869, 8.298, 11.331], [2.041, 4.934, 6.088], [6.105, 4.55, 8.002], [6.341, 0.931, 7.627], [5.173, 10.144, 9.889], [0.314, 2.493, 8.362], [7.405, 8.448, 8.207], [1.328, 2.855, 14.6], [0.814, 1.424, 7.271], [8.409, 8.034, 5.38], [5.873, 8.886, 7.818], [4.606, 5.206, 10.226], [0.693, 5.272, 6.956], [5.131, 9.19, 11.206], [7.937, 10.418, 14.169], [3.574, 0.929, 6.163], [9.287, 2.164, 8.755], [5.445, 2.82, 9.856], [3.861, 0.274, 7.639], [0.981, 6.203, 13.431], [2.281, 0.068, 5.651], [0.537, 9.366, 9.353], [9.19, 9.467, 13.666], [1.671, 5.64, 12.099], [7.871, 6.702, 11.542], [0.366, 6.476, 9.62], [9.142, 1.324, 10.135], [8.586, 5.228, 11.443], [2.538, 2.188, 13.734], [7.872, 6.982, 7.702], [10.147, 10.115, 5.6], [5.003, 0.852, 5.365], [6.585, 9.09, 12.012], [10.215, 7.936, 9.516], [0.218, 3.897, 7.621], [6.669, 2.714, 10.935], [1.9, 1.676, 12.271], [9.927, 5.966, 6.185], [1.153, 6.205, 8.183], [4.733, 7.614, 11.055], [7.592, 0.254, 5.374], [0.052, 10.275, 13.884], [3.555, 4.084, 8.129], [7.601, 1.395, 10.612], [5.665, 5.488, 12.698], [7.572, 4.072, 10.868], [1.04, 2.597, 11.249], [6.264, 4.364, 6.37], [4.639, 6.076, 11.578], [1.759, 9.509, 10.314], [9.845, 10.436, 9.811], [4.898, 4.13, 9.042], [9.964, 2.098, 11.392], [6.743, 2.852, 5.92], [3.355, 4.049, 6.503], [1.517, 6.518, 10.766], [0.94, 9.397, 7.753], [4.732, 4.597, 5.814], [8.635, 9.6, 5.902], [7.577, 8.589, 9.789], [4.52, 9.671, 21.82], [4.609, 4.681, 15.608], [3.125, 0.966, 19.992], [7.895, 2.619, 17.775], [4.427, 4.41, 17.665], [7.289, 0.925, 23.579], [1.991, 9.67, 21.614], [0.749, 2.672, 23.202], [7.288, 7.928, 23.591], [8.444, 8.278, 19.926], [7.288, 4.42, 23.586], [4.845, 4.426, 23.628], [5.382, 3.906, 13.912], [4.845, 7.92, 23.631], [4.524, 2.674, 21.815], [6.272, 4.979, 18.083], [10.223, 1.648, 16.263], [0.231, 3.078, 18.51], [7.59, 0.192, 17.634], [3.29, 0.946, 14.413], [5.994, 2.672, 23.208], [9.767, 9.671, 21.823], [6.88, 2.595, 19.599], [6.177, 8.564, 18.2], [8.325, 4.844, 17.922], [4.846, 0.924, 23.631], [7.24, 6.18, 21.63], [5.992, 9.671, 23.212], [9.899, 5.838, 18.677], [5.872, 0.837, 19.855], [9.539, 1.089, 18.017], [0.743, 6.172, 23.204], [2.069, 2.538, 19.339], [2.09, 9.72, 19.511], [9.639, 9.489, 17.265], [3.405, 7.922, 22.099], [5.988, 6.173, 23.212], [0.87, 8.203, 19.088], [8.998, 8.112, 14.562], [8.652, 7.924, 22.113], [9.245, 4.249, 16.115], [7.238, 9.673, 21.626], [6.306, 1.51, 16.742], [4.522, 6.174, 21.812], [10.101, 4.426, 23.633], [6.405, 2.447, 14.997], [2.042, 7.925, 23.578], [5.242, 2.541, 18.031], [9.768, 6.176, 21.818], [9.563, 7.778, 18.425], [7.056, 9.864, 19.548], [2.59, 3.166, 17.413], [3.408, 4.423, 22.096], [0.86, 0.644, 18.817], [8.464, 1.003, 19.916], [1.995, 2.674, 21.614], [3.137, 9.581, 17.771], [2.042, 4.419, 23.571], [0.723, 3.49, 16.513], [3.41, 0.922, 22.097], [8.656, 4.424, 22.111], [10.102, 0.924, 23.631], [9.771, 2.676, 21.819], [0.747, 9.67, 23.203], [3.487, 8.044, 19.908], [8.659, 0.923, 22.108], [2.042, 0.92, 23.567], [8.344, 6.879, 16.916], [4.282, 8.062, 18.123], [1.992, 6.178, 21.618], [10.099, 7.92, 23.635], [7.244, 2.678, 21.625], [1.599, 10.188, 15.918], [7.621, 8.963, 16.196], [9.015, 4.808, 12.956], [2.606, 8.247, 14.952], [3.638, 3.331, 13.375], [5.759, 10.314, 15.793], [8.178, 4.159, 19.885], [9.703, 6.001, 14.805], [1.054, 5.454, 16.079], [2.774, 6.244, 15.024], [6.142, 2.455, 12.454], [4.283, 9.942, 12.323], [3.302, 4.172, 19.711], [5.619, 0.447, 13.712], [9.295, 2.182, 14.007], [3.572, 6.318, 17.483], [1.685, 5.974, 19.255], [1.982, 9.341, 12.601]]}, "structure_after_r2SCAN": {"cell_angstrom": [10.5, 10.5, 29.0], "elements": "O O O O Si O O Si Si Si O O Si O O O O Si Si O O O O O Si Si O Si O O O O O Si Si Si O Si Si Si Si O O O O O O Si O O O O O O O O O O Si Si Si O O Si O O Si O O O Si O O O O O Hf O O Hf O O O O Hf O O O O O O O Hf O Hf O Hf O O Hf O O Hf Hf Hf Hf O Hf Hf O O Hf O O Hf O O O O O O Hf Hf O Hf O O O O O Hf Hf Hf O O Hf O Hf O O Hf O O O Sr Sm O O O O O Sm O Sm O O O Sm Sr O Sr Sr", "tags": "101101000001100010010001011001010111111110001101100101011110111010010001211112222122122111112211122211121112211212122121211121121212222212211222111111111111111111", "positions_angstrom": [[3.267, 5.883, 12.447], [8.428, 9.501, 7.511], [1.315, 2.519, 9.65], [9.783, 5.458, 10.217], [6.46, 1.243, 6.035], [9.062, 9.131, 12.018], [7.334, 5.438, 5.752], [0.918, 10.482, 6.549], [5.293, 10.36, 8.28], [8.407, 6.592, 6.21], [3.147, 2.494, 6.118], [1.288, 4.165, 11.74], [7.841, 8.334, 11.322], [2.041, 4.934, 6.088], [6.105, 4.55, 8.002], [6.341, 0.931, 7.627], [5.176, 10.163, 9.887], [0.314, 2.493, 8.362], [7.405, 8.448, 8.207], [1.33, 3.093, 14.536], [0.814, 1.424, 7.271], [8.409, 8.034, 5.38], [5.873, 8.886, 7.818], [4.622, 5.225, 10.202], [0.693, 5.272, 6.956], [5.08, 9.201, 11.197], [7.804, 10.562, 14.055], [3.574, 0.929, 6.163], [9.287, 2.164, 8.755], [5.431, 2.825, 9.875], [3.861, 0.274, 7.639], [0.947, 6.366, 13.251], [2.281, 0.068, 5.651], [0.549, 9.393, 9.354], [9.086, 9.651, 13.573], [1.692, 5.701, 12.009], [7.964, 6.748, 11.57], [0.39, 6.514, 9.594], [9.144, 1.337, 10.136], [8.596, 5.249, 11.355], [2.492, 2.286, 13.738], [7.872, 6.982, 7.702], [10.147, 10.115, 5.6], [5.003, 0.852, 5.365], [6.524, 9.04, 11.998], [10.229, 7.966, 9.526], [0.218, 3.897, 7.621], [6.704, 2.781, 10.905], [1.909, 1.78, 12.255], [9.927, 5.966, 6.185], [1.153, 6.205, 8.183], [4.656, 7.639, 11.007], [7.592, 0.254, 5.374], [-0.086, 10.505, 13.799], [3.555, 4.084, 8.129], [7.6, 1.432, 10.604], [5.71, 5.605, 12.656], [7.572, 4.148, 10.712], [1.021, 2.662, 11.231], [6.264, 4.364, 6.37], [4.643, 6.111, 11.54], [1.78, 9.558, 10.294], [9.855, 10.458, 9.804], [4.898, 4.13, 9.042], [9.958, 2.142, 11.375], [6.743, 2.852, 5.92], [3.355, 4.049, 6.503], [1.606, 6.539, 10.657], [0.94, 9.397, 7.753], [4.732, 4.597, 5.814], [8.635, 9.6, 5.902], [7.568, 8.584, 9.778], [4.532, 9.961, 21.686], [4.7, 4.957, 15.542], [3.126, 1.256, 19.864], [7.748, 2.922, 17.844], [4.323, 4.674, 17.554], [7.3, 1.215, 23.446], [2.003, 9.959, 21.48], [0.76, 2.961, 23.068], [7.3, 8.217, 23.457], [8.432, 8.524, 19.803], [7.3, 4.71, 23.452], [4.857, 4.715, 23.494], [5.459, 4.051, 13.926], [4.857, 8.209, 23.497], [4.536, 2.963, 21.681], [6.13, 5.045, 18.349], [10.118, 1.904, 16.168], [0.127, 3.286, 18.434], [7.709, 0.445, 17.512], [3.08, 0.976, 14.435], [6.005, 2.962, 23.074], [9.779, 9.961, 21.689], [6.607, 3.285, 19.516], [6.146, 8.905, 18.186], [8.341, 5.128, 17.849], [4.858, 1.214, 23.497], [7.252, 6.47, 21.496], [6.004, 9.961, 23.078], [9.991, 6.051, 18.466], [6.049, 1.321, 19.454], [9.521, 1.448, 18.015], [0.755, 6.462, 23.07], [2.03, 2.805, 19.244], [2.071, 10.0, 19.382], [9.656, 9.56, 17.087], [3.417, 8.212, 21.965], [6.0, 6.462, 23.078], [0.822, 8.488, 19.089], [8.935, 8.293, 14.466], [8.664, 8.213, 21.979], [9.144, 4.461, 16.056], [7.25, 9.963, 21.492], [6.231, 1.697, 16.848], [4.534, 6.464, 21.678], [10.113, 4.715, 23.499], [6.416, 2.631, 15.076], [2.054, 8.215, 23.444], [4.936, 2.796, 17.774], [9.78, 6.465, 21.684], [9.563, 8.003, 18.337], [7.14, 10.2, 19.452], [2.451, 3.602, 17.352], [3.42, 4.713, 21.962], [0.929, 0.921, 18.564], [8.713, 1.019, 19.855], [2.007, 2.964, 21.48], [3.082, 9.831, 17.635], [2.054, 4.709, 23.437], [0.628, 3.727, 16.401], [3.422, 1.212, 21.963], [8.668, 4.714, 21.977], [10.114, 1.213, 23.497], [9.783, 2.965, 21.685], [0.759, 9.959, 23.07], [3.483, 8.334, 19.776], [8.671, 1.213, 21.974], [2.054, 1.21, 23.434], [8.132, 7.03, 16.987], [4.28, 8.382, 18.004], [2.004, 6.468, 21.484], [10.111, 8.21, 23.501], [7.256, 2.968, 21.491], [1.366, 10.332, 15.896], [7.541, 9.148, 16.124], [8.987, 4.748, 12.851], [2.474, 8.49, 14.819], [3.788, 3.24, 13.44], [5.638, 10.535, 15.858], [8.226, 4.487, 19.819], [9.631, 6.158, 14.589], [0.959, 5.667, 15.917], [2.766, 6.458, 14.92], [6.28, 2.623, 12.466], [4.222, 9.965, 12.292], [3.295, 4.44, 19.632], [5.448, 0.65, 13.723], [9.089, 2.315, 13.957], [3.574, 6.633, 17.346], [1.737, 6.291, 19.138], [1.894, 9.567, 12.597]]}, "notes_on_the_results": {"known_limit": "Where our DFT code holds a lanthanide's 4f shell in the core, it uses pslibrary's PAW files with an added f projector. That projector was set by agreement with VASP, so a repeat in VASP isn't wholly independent. "}, "run_times": ["melt and quench of 2 cells with the learned potential PET-MAD, 64 runs (162 atoms): 2,085 to 5,682 s each on 4 vCPUs (AMD EPYC, Intel Xeon).", "r²SCAN relaxation in our DFT code, 128 runs (162 atoms): 158 to 825 s each on 16 vCPUs (AMD EPYC, Intel Xeon).", "HSE06 single point in our DFT code, 4 runs (162 atoms): 717 to 1,024 s each on 16 vCPUs (Intel Xeon)."]}